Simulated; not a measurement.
{"formula": "YZr9O20", "space_group": "P1", "property": "orbital make-up of the electronic states", "method": {"name": "r²SCAN, with Löwdin's projections of the states", "program": "our DFT code", "known_error": "In our tests on 61 crystals, our DFT code and VASP agreed within 0.05 eV on a centre and 1 point on a share nine times in ten, but another choice of orbitals often changes a share by 10 to 60% of itself, and typically moves a centre by 0.1 eV, or by 0.3 for an early metal's d and 0.7 for a metal's p."}, "notes": ["Our DFT code projects the states on free atoms' orbitals, made orthogonal by Löwdin's method, and our own script averages over energy, so counts and shares are approximate.", "A shell's centre is the mean energy of the middle 80% of its filled states, over all its element's atoms, and its marks are the means around their 10% and 90% points. Its count includes its share of the bonds, so a formally empty shell has one too.", "What a shell has below the lowest energy that is counted, as in the 2s bands of N, O and F, is left out, so its count can be short.", "Energies are from the valence-band top, and states are counted down to −12 eV. A shell may have gaps between its marks, so its centre is a mean and needn't be a level. Weight in a distant band can pull a mark far out, and the centre too.", "The shares of the highest filled and the lowest empty state are means over any states that are degenerate with them. Those within 0.3 eV can differ, since a flatter band nearby can outweigh that state.", "The rest of the states lies in shells that aren't named, such as most elements' outer s, or in no orbital, as between the atoms. Most metals' empty p shells aren't projected on, so their neighbours' counts and shares take in part of that weight.", "The d shell of Y is wide enough to take in part of the neighbours' states, so its weight in the filled states can be too high.", "The remaining notes are on the crystal's structure and ground state.", "Where the moments lie on non-metals, the gap in r²SCAN can be far narrower than a hybrid functional's.", "r²SCAN can choose the wrong magnetic order, or give one to a crystal that really has none."], "caution": "The crystal's structure or ground state is in some doubt; see the notes after the results.", "values": {"filled_shells": {"Y 4d": {"electrons_per_atom": 1.2, "centre_eV": -2.72, "lower_mark_eV": -4.2, "upper_mark_eV": -0.7}, "Zr 4d": {"electrons_per_atom": 1.7, "centre_eV": -3.15, "lower_mark_eV": -4.4, "upper_mark_eV": -1.1}, "O 2p": {"electrons_per_atom": 4.9, "centre_eV": -2.15, "lower_mark_eV": -4.1, "upper_mark_eV": -0.4}}, "shares_within_0.3_eV_of_the_valence_band_top_percent": {"O 2p": 94, "Zr 4d": 3, "the rest": 2}, "shares_within_0.3_eV_of_the_conduction_band_bottom_percent": {"O 2p": 89, "Zr 4d": 7, "the rest": 4}, "shares_of_the_highest_filled_state_percent": {"O 2p": 95, "Zr 4d": 2, "Y 4d": 1, "the rest": 2}, "shares_of_the_lowest_empty_state_percent": {"O 2p": 87, "Zr 4d": 8, "the rest": 4}, "other_spins_edge_below_the_valence_band_top_eV": 0.01, "other_spins_edge_above_the_conduction_band_bottom_eV": 3.6, "top_and_bottom_have_opposite_spins": false}, "structure": {"cell": {"a": 6.464, "b": 7.267, "c": 8.12, "alpha": 76.77, "beta": 74.65, "gamma": 72.62}, "sites": [["Y", "1a", -0.0026, 0.0008, -0.0001], ["Zr", "1a", 0.1858, 0.3116, 0.6185], ["Zr", "1a", 0.2112, 0.7898, 0.6089], ["Zr", "1a", 0.3905, 0.6051, 0.2002], ["Zr", "1a", 0.4045, 0.0936, 0.1816], ["Zr", "1a", 0.601, 0.3941, 0.7995], ["Zr", "1a", 0.6006, 0.9007, 0.7898], ["Zr", "1a", 0.7851, 0.7031, 0.4004], ["Zr", "1a", 0.8134, 0.1934, 0.3972], ["Zr", "1a", 0.9775, 0.5065, 1.0006], ["O", "1a", 0.0204, 0.6669, 0.1707], ["O", "1a", 0.0776, 0.2283, 0.1443], ["O", "1a", 0.1198, 0.0687, 0.4626], ["O", "1a", 0.2014, 0.6027, 0.4557], ["O", "1a", 0.2366, 0.4705, 0.7799], ["O", "1a", 0.284, 0.0172, 0.7378], ["O", "1a", 0.3276, 0.8816, 0.0677], ["O", "1a", 0.411, 0.4016, 0.0518], ["O", "1a", 0.36, 0.2516, 0.3768], ["O", "1a", 0.4822, 0.8139, 0.3391], ["O", "1a", 0.5268, 0.679, 0.6587], ["O", "1a", 0.5765, 0.228, 0.6266], ["O", "1a", 0.623, 0.0831, 0.9413], ["O", "1a", 0.6684, 0.6289, 0.9438], ["O", "1a", 0.6975, 0.4669, 0.2626], ["O", "1a", 0.7512, 0.0328, 0.2465], ["O", "1a", 0.8262, 0.8791, 0.553], ["O", "1a", 0.8826, 0.4208, 0.5333], ["O", "1a", 0.9184, 0.3029, 0.8509], ["O", "1a", 0.9801, 0.8017, 0.8341]], "relaxed_in": "r²SCAN", "starting_structure": "a calculated one from the Materials Project"}, "ground_state": {"method": "r²SCAN", "program": "our DFT code", "energy_above_hull_meV_per_atom": 70, "magnetic_order": "ferromagnetic", "kind_of_order_is_decided_in_this_method": false}, "notes_on_the_results": {"notes": ["The remaining notes are on the crystal's structure and ground state.", "The crystal's relaxation moved far from the starting structure.", "The magnetic order is undecided, since the lowest states are too close to rank with confidence."]}, "run_times": {"this_property": ["Our DFT code, r²SCAN single point with density of states (30 atoms, 4×4×4 k-mesh, 504-point k-mesh for the density of states, spin-polarised): 5.8 min on 16 vCPUs (AMD EPYC)."]}}